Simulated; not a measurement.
{"molecule": "ZrF(NH2)", "what": "The cross section and rate for the ionisation of amidofluorozirconium by electrons, with its polarisability, in the gas", "formula": "H2FNZr", "ligands": {"NH2": "amido"}, "about": "Each species is calculated as one molecule in vacuum, in its lowest form found. Molecules are chosen to fill series, and some have never been made.", "series": ["The ions of MF(NH2), in the gas", "The ions of Zr(NH2)X, in the gas", "The ions of ZrFX, in the gas", "The ions of ZrFₙ(NH2), in the gas", "The ions of ZrF₂₋ₙ(NH2)ₙ, in the gas"], "method": {"structure": "The lowest form found of the neutral, a triplet, from starts that the learned potential OrbMol-v2 proposed. It was relaxed in ωB97X-D3(BJ), in PySCF.", "cross_section": "The binary-encounter-Bethe (BEB) model of Kim and Rudd (Phys. Rev. A 50, 3954), a formula with no fitted constant, on the binding and kinetic energies of Hartree–Fock orbitals from PySCF 2.15.1. Those are in def2-TZVP. The level with the largest share (99%) of the orbital that ωB97X-D3(BJ)'s ion lacks is moved to ωB97M-V's vertical ionisation energy, as is any that lies above that, and the others keep Hartree–Fock's energies, which are often too deep. The rates depend strongly on those levels, so they're rougher than the peak. It's the total over all the ions that a collision gives, but leaves out excitation followed by autoionisation. Orbitals of like energies are listed together. Atoms beyond Ne have that basis uncontracted, and SBKJC core potentials, after Huo and Kim (Chem. Phys. Lett. 319, 576). Ionisation from those cores is left out.", "on_G₀W₀'s_levels": "The same sum, on ωB97X-D3(BJ)'s orbitals in that basis, with their binding energies from PySCF's G₀W₀ (density-fitted, by analytic continuation), and with no level moved. Each estimates a band of the photoelectron spectrum, without spin–orbit coupling, though beyond about 20 eV a real band often breaks up into satellites. Levels that DFT puts deeper than 40 eV only keep DFT's energies, and are marked so. A level's make-up is Löwdin's, in the free atoms' orbitals. Each spin has levels of its own, which only roughly stand for the ion's multiplets.", "dipole_and_polarisability": "ωB97M-V without its VV10 term, in PySCF, with all electrons in x2c-TZVPPall and diffuse functions. The polarisability is the electronic part alone, from the dipole in small static fields."}, "checks_against_measurements": ["On 1 measured peak cross section of a transition metal's compound, BEB on Hartree–Fock's levels is off by 0.30 Å² (2.0%), but that is too few to judge. BEB on G₀W₀'s levels is off by 9.7%.", "The rates, and the cross sections away from the peak, aren't checked.", "On 23 measured first photoelectron bands of transition metals' compounds (mostly closed shells), G₀W₀ is off by a mean of 0.25 eV (2.6%) and at most 0.7 eV, which passes the limit of 5% that was set beforehand. Their deeper levels aren't checked.", "On 16 measured polarisabilities (of hydrides, halides, three metallocenes and OsO4), ωB97M-V is off by a mean of 0.31 Å³ (3.6%), which passes the limit of 6% that was set beforehand, as do its trends. It had no case like this one, so this counts as unchecked."], "doubts": ["Some of these results are doubtful; see the notes after them."], "vertical_ionisation_energy_eV": {"ωB97M-V": 6.56, "PBE0-D3(BJ)": 6.72, "r²SCAN-D4": 6.75, "B2GP-PLYP-D3(BJ)": 6.67, "CCSD(T)": 6.73}, "Hartree–Fock_orbitals_[binding_eV,kinetic_eV,electrons]": [[6.8, 14.6, 1, "moved to the ionisation energy"], [8.6, 38.0, 1], [10.7, 36.2, 1], [11.1, 38.5, 1], [14.3, 47.5, 2], [16.3, 78.5, 4], [16.7, 73.3, 2], [17.4, 41.9, 2], [29.7, 50.5, 2], [38.5, 75.2, 1], [39.1, 85.4, 1], [40.0, 42.8, 2], [42.1, 40.6, 2], [43.1, 70.0, 1], [43.6, 61.9, 1], [67.7, 27.7, 1], [69.1, 27.5, 1], [422.5, 601.9, 2], [713.8, 1013.4, 2]], "BEB_cross_section_Å²": {"8 eV": 0.418, "10 eV": 1.07, "12 eV": 1.76, "15 eV": 2.72, "20 eV": 4.29, "30 eV": 6.4, "50 eV": 8.02, "70 eV": 8.41, "100 eV": 8.23, "200 eV": 6.69, "500 eV": 4.04, "1000 eV": 2.48}, "its_peak": {"eV": 75, "Å²": 8.42}, "BEB_rate_coefficient_for_Maxwellian_electrons_m³_per_s": {"kT = 2 eV": {"value": 1.2e-15, "with_the_methods'_highest_and_lowest_ionisation_energies": [1e-15, 1.2e-15]}, "kT = 3 eV": {"value": 5.1e-15, "with_the_methods'_highest_and_lowest_ionisation_energies": [4.7e-15, 5.1e-15]}, "kT = 5 eV": {"value": 2e-14, "with_the_methods'_highest_and_lowest_ionisation_energies": [1.9e-14, 2e-14]}, "kT = 10 eV": {"value": 7.4e-14, "with_the_methods'_highest_and_lowest_ionisation_energies": [7.2e-14, 7.4e-14]}}, "on_G₀W₀'s_levels": {"G₀W₀_levels_[binding_eV,kinetic_eV,electrons,make-up]": [[6.7, 17.4, 1, "61% Zr 5s, 29% Zr 4d"], [7.0, 36.8, 1, "91% Zr 4d"], [10.1, 38.6, 2, "86% N 2p"], [12.9, 54.6, 2, "57% N 2p, 21% F 2p"], [14.2, 78.4, 4, "89% F 2p"], [14.6, 75.9, 2, "75% F 2p"], [16.3, 36.3, 2, "62% N 2p, 30% H 1s"], [25.8, 51.2, 2, "60% N 2s, 30% H 1s"], [33.8, 100.7, 2, "76% F 2s"], [36.2, 41.4, 2, "98% Zr 4p"], [37.3, 40.7, 2, "99% Zr 4p"], [38.0, 48.0, 2, "80% Zr 4p"], [60.4, 27.8, 2, "98% Zr 4s", "DFT's"], [391.4, 601.4, 2, "100% N 1s", "DFT's"], [672.4, 1012.9, 2, "100% F 1s", "DFT's"]], "BEB_cross_section_Å²": {"8 eV": 0.477, "10 eV": 1.23, "12 eV": 2.07, "15 eV": 3.25, "20 eV": 5.21, "30 eV": 7.57, "50 eV": 9.41, "70 eV": 9.81, "100 eV": 9.54, "200 eV": 7.69, "500 eV": 4.61, "1000 eV": 2.82}, "its_peak": {"eV": 72, "Å²": 9.81}, "BEB_rate_coefficient_for_Maxwellian_electrons_m³_per_s": {"kT = 2 eV": 1.3e-15, "kT = 3 eV": 6e-15, "kT = 5 eV": 2.4e-14, "kT = 10 eV": 8.8e-14}, "agreement": "Its first level, at 6.69 eV, is 2% above ωB97M-V's vertical ionisation energy. Its peak is 17% above that on Hartree–Fock's levels, and its rate at kT = 3 eV is 18% above theirs."}, "in_ωB97M-V": {"dipole_moment_D": 2.25, "mean_polarisability_Å³": 13.3}, "atoms_in_ωB97X-D3(BJ)_Å": "Zr 0.000 0.000 0.000; F -1.148 1.069 -1.121; N 0.311 0.067 2.008; H -0.115 0.666 2.702; H 0.970 -0.541 2.487", "notes_on_the_results": {"doubts": ["The singlet of ZrF(NH2) lies too close to its triplet to be sure of its spin."]}, "run_times": ["ωB97X-D3(BJ) relaxations of a neutral species, with its vibrations, and its single points in four functionals and with spin–orbit coupling, and its ions at that structure, its Hartree–Fock orbitals and its dipole in small fields, in PySCF (5 atoms): 901 s on 4 vCPUs (AMD EPYC).", "ωB97X-D3(BJ) single points of a neutral and its cation, with the neutral's Hartree–Fock orbitals and G0W0 levels, in PySCF (5 atoms): 39 s on 4 vCPUs (Intel Xeon)."]}